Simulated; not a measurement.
{"formula": "Sc2AgAu", "space_group": "P4/mmm", "property": "electric field gradients and quadrupole couplings", "method": {"name": "r²SCAN", "program": "dft", "known_error": "These runs use's own PAW data, which differ from the ground state's."}, "notes": ["The gradients are for atoms at rest. Vzz is the tensor's principal value of largest size. A coupling is the size of eQVzz/h, for the isotope's tabulated quadrupole moment Q (Stone, IAEA, INDC(NDS)-0833, 2021).", "Spin–orbit coupling is left out, which can move the gradients at and beside Au. In our tests it moved some heavy elements' by next to nothing, and Bi's in Bi₂Se₃ by over half."], "caution": "Some of these results are doubtful; see the notes after them.", "values": {"sites": {"Sc": {"Vzz_1e21_V_per_m2": -0.02}, "Ag": {"Vzz_1e21_V_per_m2": 1.73, "asymmetry": 0.0}, "Au": {"Vzz_1e21_V_per_m2": -5.6, "asymmetry": 0.0, "Vzz_axis": "along c", "isotope": "197Au", "quadrupole_coupling_size_MHz": 74.0, "highest_NQR_line_MHz": 37.0}}}, "structure": {"cell": {"a": 3.402, "c": 6.787}, "sites": [["Sc", "2g", 0, 0, 0.2546], ["Ag", "1c", 0.5, 0.5, 0], ["Au", "1d", 0.5, 0.5, 0.5]], "relaxed_in": "r²SCAN", "starting_structure": "a calculated one from the Open Quantum Materials Database"}, "ground_state": {"method": "r²SCAN", "program": "dft", "energy_above_hull_meV_per_atom": 23, "magnetic_order": "none"}, "notes_on_the_results": {"notes": ["By Löwdin's projections in the DFT code, Au's d orbitals hold 9.59 electrons, and dxy + dx²−y² − (dxz + dyz)/2 − dz² is +0.01, with z along the axis of Vzz. These counts move charge from anions to cations, so they compare only between sites with like neighbours, and to about 0.03 electron. A positive imbalance makes Vzz more positive, but uneven p orbitals, which aren't counted, often outweigh it.", "The gradient at Au is less sure than the known error says. Those of linear gold(I) were 11 to 38% too small, and those of square-planar gold(III) up to 1.9 mm/s off, most of all where the measured one is near zero.", "At Sc and Ag, a coarser mesh of k-points may change the gradient by up to a quarter, or by 0.04 × 10²¹ V/m² where it is small.", "At Sc the asymmetry comes out as 0.00, and 45Sc's coupling and highest NQR line as 0.106 and 0.023 MHz. Only Vzz is given as a value, and it shows only that the gradient is near zero, since in a metal so small a one may be mostly the k-mesh's noise.", "The remaining notes are on the crystal's structure and ground state.", "Another structure of this formula, one from the Materials Project in space group Fm-3m, lies 8 meV per atom below the crystal."]}, "run_times": {"this_property": ["r²SCAN single point with electric field gradients (4 atoms, 12,672 k-points): 2.3 min on 4 vCPUs (Intel Xeon).", "r²SCAN single point with electric field gradients on a coarser k-mesh as a check (4 atoms, 5,054 k-points): 40 s on 4 vCPUs (Intel Xeon).", "r²SCAN single point (4 atoms, 2,700 k-points): 18 s on 4 vCPUs (AMD EPYC).", "Together these used 13 vCPU-minutes."]}}